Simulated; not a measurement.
{"formula": "NaBePO4", "space_group": "P2_1/c", "property": "relaxed structure and ground state", "method": {"name": "r²SCANh", "program": "dft", "in_general": "The crystal is relaxed with density functional theory in a plane-wave PAW code, using r²SCANh, a hybrid of r²SCAN with a tenth of exact exchange, with spin. DFT starts from a learned potential's guess (PET-MAD or PET-OMat) where that lies near the starting structure, and from the starting structure too where the guess goes far. A few collinear magnetic orders are tried wherever a moment survives, and the relaxation keeps the starting symmetry unless such an order lowers it. All this is at 0 K, for perfectly ordered crystals, without zero-point energy, spin–orbit coupling, a Hubbard U or long-range dispersion forces. Here r²SCAN relaxes each crystal first and searches its magnetic orders. r²SCANh then relaxes it again on a coarser k-mesh, and its energy is corrected to the usual mesh by the change that r²SCAN shows between the two. That leaves an error of about 2 meV per atom in an insulator, and up to 20 in a metal. Where both functionals give a crystal no moments and a gap of over 0.15 eV, and r²SCAN shows that the coarser mesh displaces its structure, that is corrected in the same way."}, "values": {"volume_Å3_per_atom": 10.59, "density_g_per_cm3": 2.84, "formation_energy_eV_per_atom": -2.697, "band_gap_eV": 7.5, "least_direct_gap_eV": 7.5, "magnetic_order": "none"}, "structure": {"cell": {"a": 8.1, "b": 7.771, "c": 16.28, "beta": 119.78}, "sites": [["Na", "4e", 0.0033, 0.0025, 0.2496], ["Na", "4e", 0.2979, 0.0352, 0.0686], ["Na", "4e", 0.3564, 0.0312, 0.5886], ["Be", "4e", 0.0182, 0.1675, 0.4195], ["Be", "4e", 0.3193, 0.1669, 0.2404], ["Be", "4e", 0.3421, 0.667, 0.4091], ["P", "4e", 0.0261, 0.7105, 0.9188], ["P", "4e", 0.317, 0.7154, 0.737], ["P", "4e", 0.3402, 0.2123, 0.9085], ["O", "4e", 0.0709, 0.2475, 0.5225], ["O", "4e", 0.1037, 0.5266, 0.9362], ["O", "4e", 0.1184, 0.232, 0.6865], ["O", "4e", 0.1273, 0.2242, 0.8758], ["O", "4e", 0.1929, 0.665, 0.448], ["O", "4e", 0.209, 0.6623, 0.153], ["O", "4e", 0.248, 0.7348, 0.8089], ["O", "4e", 0.2753, 0.5302, 0.6999], ["O", "4e", 0.3848, 0.0296, 0.8903], ["O", "4e", 0.3925, 0.1618, 0.3526], ["O", "4e", 0.4548, 0.2462, 0.5148], ["O", "4e", 0.469, 0.2486, 0.2128]], "relaxed_in": "r²SCANh", "starting_structure": "a measured one from the Crystallography Open Database", "before_relaxation": {"space_group": "P2_1/c", "cell": {"a": 8.178, "b": 7.818, "c": 16.312, "beta": 120.09}, "sites": [["Na", "4e", 0.0022, 0.0046, 0.2499], ["Na", "4e", 0.2945, 0.0305, 0.0682], ["Na", "4e", 0.3573, 0.0288, 0.5881], ["Be", "4e", 0.0199, 0.1693, 0.419], ["Be", "4e", 0.3191, 0.1699, 0.2411], ["Be", "4e", 0.3419, 0.671, 0.409], ["P", "4e", 0.0256, 0.7098, 0.9187], ["P", "4e", 0.3178, 0.7142, 0.7372], ["P", "4e", 0.3395, 0.2113, 0.9084], ["O", "4e", 0.0699, 0.248, 0.5223], ["O", "4e", 0.1021, 0.5276, 0.9358], ["O", "4e", 0.1193, 0.2314, 0.6855], ["O", "4e", 0.1279, 0.223, 0.8762], ["O", "4e", 0.1922, 0.6674, 0.4473], ["O", "4e", 0.2092, 0.6652, 0.1542], ["O", "4e", 0.2505, 0.7322, 0.8094], ["O", "4e", 0.2775, 0.5298, 0.7006], ["O", "4e", 0.3836, 0.0299, 0.8904], ["O", "4e", 0.3921, 0.1645, 0.353], ["O", "4e", 0.4534, 0.2466, 0.5134], ["O", "4e", 0.4707, 0.2499, 0.2137]]}}, "measured": ["The calculation began from the structure of COD 9009570 (Tschermaks Mineralogische und Petrographische Mitteilungen 20 1 1973)."], "notes_on_the_results": {"notes": ["Relaxed NaBePO₄: space group P2_1/c, 84 atoms in the primitive cell, 10.59 Å³ per atom, 2.84 g/cm³", "Neighbours: Na1 has 12 O at 2.50 to 3.12 Å and 3 Be (1 at 2.93, 1 at 2.99 and 1 at 3.00 Å) [distorted NaO₁₂ icosahedron]. Na2 and Na3 have 6 O at 2.29 to 2.64 Å [more O from 3.10 Å]. Be1, Be2 and Be3 have 4 O at 1.61 to 1.64 Å [BeO₄ tetrahedron, angles 106 to 115°]. P1, P2 and P3 have 4 O at 1.53 to 1.54 Å. O1, O2, O8 and O9 have 1 P at 1.53 to 1.54 Å, 1 Be at 1.63 to 1.64 Å and 2 Na (1 at 2.29 to 2.37 and 1 at 2.62 to 2.83 Å). O3, O4, O7, O11 and O12 have 1 P at 1.53 to 1.54 Å, 1 Be at 1.61 to 1.63 Å and 2 Na at 2.41 to 2.77 Å. O5, O6 and O10 have 1 P at 1.53 Å, 1 Be at 1.62 Å and 2 Na (1 at 2.31 to 2.46 and 1 at 3.01 to 3.12 Å). The shortest Na–Be distance is 2.90 Å, Na–P 3.11 Å, Na–Na 3.40 Å and Be–Be 3.81 Å.", "Formation energy: −2.697 eV per atom, from bcc Na (space group Im-3m), hcp Be (space group P6_3/mmc), black P (space group Cmce; measured enthalpies usually start from red P or else from white P, which lies higher) and O₂ molecules.", "Magnetism: no moments.", "r²SCAN had relaxed the crystal to 10.66 Å³ per atom.", "Band gap (r²SCANh): 7.50 eV, direct, at Γ. On this structure r²SCAN's gap is 6.58 eV, and direct."]}, "run_times": {"this_calculation": ["The learned potential PET-MAD, first guess at the structure, which DFT may not use (84 atoms): 14 s on 4 vCPUs (Intel Xeon).", "r²SCAN single point, 3 runs (84 atoms): from 19 s (12 k-points, spin-polarised) to 26 s (48 k-points) on 16 vCPUs (AMD EPYC), summing to 66 s.", "r²SCAN single point (84 atoms, 4 k-points): 25 s on 4 vCPUs (AMD EPYC).", "r²SCAN relaxation (84 atoms, 12 k-points, 5 steps): 13 s on 16 vCPUs (AMD EPYC).", "r²SCANh relaxation (84 atoms, 4 k-points, 5 steps): 2.6 min on 16 vCPUs (AMD EPYC).", "r²SCAN single point with band energies, 2 runs (84 atoms, 12 k-points): 16 s (bands at 5 k-points) and 46 s (bands at 43 k-points) on 16 vCPUs (AMD EPYC).", "r²SCANh single point (84 atoms, 8 k-points): 29 s on 32 vCPUs (AMD EPYC).", "Together these used 97 vCPU-minutes."]}}